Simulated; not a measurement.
{"material": "amorphous SiO₂/largely crystalline HfO₂ with an oxide layer of Nb, at 3.6×10¹⁴ cations/cm²", "family": "thinner and thicker dipole layers between amorphous silica and largely crystalline hafnia", "design": {"dopant": "Nb", "codopant": null, "share": 50, "cations": 4}, "added_cations_1e14_per_cm2": {"Nb": 3.63}, "method": "Learned potentials made this structure. NEP89 quenched the two films, and PET-MAD relaxed them, and then, with every mass set to 25 u, melted the middle of the stack at 5000 K, held it at 3200 K for 4.5 ps, cooled it to 1400 K in 9 ps and then to 100 K, and relaxed it. r²SCAN at 500 eV (PAW, Γ point, dipole correction) then relaxed it for up to 12 steps, towards 0.12 eV/Å. Atoms tagged 0 stayed where the potentials put them, and those tagged 2 moved as one body. The undoped stacks' and crystalline oxides' values were calculated beforehand in the DFT code, with the same PAW files. A threshold shift is the vacuum step of a blank, which is the same stack with a layer of HfO₂, less this stack's. The blank's layer has as many cations as this one. What HSE06 adds to the blank is taken from a blank with eight. No cell was tested for whether bonds still join the silica to the hafnia.", "check_against_measurements": "At this dose the method failed its check. With La, Al and Y, mean shifts from the blank were 0.165 V off, where predicting no shift gives 0.166, though the three came out in the measured order. From the stack with no layer, which wasn't the check's zero, they were 0.05 V off. The measured values were interpolated or scaled from other doses, and the other elements and quantities are unchecked at this one. No measured shift was compared for Nb.", "limits": "There is no silicon channel, gate metal or fixed charge, and the layer was put at the interface by hand. The potentials have no explicit long-range electrostatics. PET-MAD's energies favour large dipoles more than r²SCAN's do, so it probably exaggerates differences between layers. The slab's free faces can set its gap. The melt's height is fixed by an assumed volume for each oxide, which the added thickness mostly repeats.", "note": "This is one small glass. Its step scatters from glass to glass by 0.6 to 1.2 V, depending on the layer, so only the mean of many is a prediction. A state's shares are as the DFT code divides it among the atoms, and another division would give other shares.", "zero_of_the_shifts": "The blank only adds HfO₂ to HfO₂, which should shift nothing, yet its vacuum step lies 0.21 ± 0.05 V from that of the stack with no layer, for an unknown cause. So the zero of these shifts is unsure by about that much, and those from the blank were mostly more negative than the measured ones.", "threshold_shift_of_all_cells_V": {"mean": -0.245, "standard_error": 0.067, "cells": 128, "mean_from_the_stack_with_no_layer": -0.032}, "r2SCAN": {"vacuum_step_hafnia_less_silica_eV": -1.212, "slab_gap_eV": 3.262, "highest_filled_state_shares": {"O": 0.92, "Si": 0.01, "Hf": 0.05, "Nb": 0.02}, "lowest_empty_state_shares": {"O": 0.3, "Si": 0.0, "Hf": 0.04, "Nb": 0.65}, "threshold_shift_V": -0.779, "largest_force_left_eV_per_angstrom": 0.552, "dopants": {"Nb": {"effective_coordination_number": 4.82, "oxygen_bond_angstrom": 1.925, "share_of_its_oxygens_on_Si": 0.17, "share_of_its_oxygens_on_Hf": 0.72}}, "Si_O_Si_bridges": 46, "oxygens_on_one_Si": 4, "O_O_bonds": 0}, "structure_from_the_learned_potentials": {"cell_angstrom": [10.5, 10.5, 28.0], "elements": "O O O Si O Si O Si O O O Si Si O Si O Si O O Si O O O Si Si O O O Si Si O Si O Si O Si O Si O Si O O Si O Si O O O O Si O O O O O O O O O O Si O Si O Si O O O O O Si O Hf Hf O Hf O O O O O O Hf O Hf Hf O Hf O Hf O O O O O Hf Hf Hf O O Hf O Hf O O O O Hf Hf O O O Hf O O O Hf O O Hf O O O Hf O O O O O O Hf O Hf O O O Hf O O Hf O O Hf O O O O O Nb O O O O O Nb Nb O Nb", "tags": "11101001101000111110100100000011100101010110010010110101001111001000111022211212212212111122111211121212112121212212112221222121211121221212122111111111111111", "positions_angstrom": [[2.884, 5.837, 9.991], [3.972, 1.863, 11.81], [4.402, 0.306, 9.757], [3.048, 6.274, 8.448], [5.862, 6.0, 9.811], [3.704, 4.766, 5.982], [3.866, 1.414, 7.493], [4.217, 0.31, 11.384], [0.686, 9.078, 12.666], [5.513, 8.206, 5.368], [6.729, 6.063, 14.153], [8.765, 9.824, 6.3], [5.03, 0.634, 8.31], [2.208, 0.648, 5.544], [1.905, 8.842, 11.648], [5.475, 10.004, 12.002], [5.645, 7.336, 8.959], [7.798, 9.984, 11.146], [8.571, 1.598, 9.82], [8.962, 6.721, 6.492], [4.648, 6.593, 12.269], [8.94, 5.704, 7.771], [10.147, 10.12, 5.456], [3.274, 6.064, 11.566], [7.987, 1.631, 8.287], [7.657, 6.452, 5.521], [0.04, 3.918, 8.928], [5.44, 9.821, 7.418], [5.764, 9.775, 5.811], [8.961, 4.293, 8.568], [3.009, 9.956, 12.019], [6.566, 9.025, 11.317], [0.882, 1.322, 9.48], [3.611, 1.467, 5.892], [2.461, 5.691, 5.379], [6.215, 6.325, 12.647], [8.666, 0.412, 7.49], [9.053, 0.3, 10.671], [1.766, 6.825, 7.626], [0.821, 10.196, 9.134], [6.324, 6.992, 7.565], [7.881, 4.321, 9.781], [3.728, 3.276, 11.028], [6.371, 1.542, 8.36], [6.106, 6.777, 5.96], [9.855, 0.66, 12.046], [8.414, 3.063, 7.638], [5.112, 5.533, 5.556], [1.706, 9.174, 10.054], [1.471, 6.856, 6.017], [6.167, 8.584, 9.804], [9.838, 9.812, 9.655], [4.819, 0.511, 5.216], [3.27, 4.488, 12.054], [8.879, 8.308, 6.896], [5.181, 3.58, 10.304], [3.632, 4.993, 7.603], [3.628, 3.132, 5.57], [2.259, 7.277, 11.944], [0.377, 3.334, 11.5], [10.083, 10.083, 13.273], [6.918, 7.692, 12.143], [1.202, 9.896, 5.962], [1.726, 8.403, 5.483], [6.425, 4.628, 10.414], [1.096, 9.805, 7.567], [4.09, 7.516, 8.646], [7.354, 10.024, 5.484], [6.703, 4.935, 11.967], [2.516, 3.151, 9.953], [0.901, 2.919, 9.978], [10.402, 6.494, 5.75], [4.066, 9.387, 22.35], [9.323, 9.382, 22.362], [5.213, 0.634, 22.784], [3.059, 9.329, 18.623], [9.814, 7.34, 15.623], [0.287, 2.382, 20.966], [10.259, 0.136, 14.794], [5.539, 5.886, 20.965], [5.209, 4.137, 22.779], [4.244, 7.645, 18.865], [4.062, 5.883, 22.35], [8.069, 2.382, 20.779], [5.583, 0.619, 17.606], [1.404, 0.634, 21.248], [9.535, 0.601, 18.896], [0.267, 3.852, 16.99], [1.64, 0.614, 19.05], [8.535, 5.772, 18.712], [0.29, 9.384, 20.967], [8.064, 5.886, 20.779], [1.599, 9.33, 17.134], [2.003, 6.519, 16.879], [6.96, 4.196, 19.053], [1.399, 7.633, 21.244], [5.678, 4.086, 17.365], [2.999, 2.441, 18.59], [9.517, 7.686, 18.731], [2.773, 0.639, 22.723], [0.452, 0.563, 17.348], [10.466, 7.628, 22.777], [3.108, 5.93, 18.55], [5.209, 7.634, 22.781], [4.758, 5.927, 17.107], [9.541, 2.141, 16.825], [8.027, 0.634, 22.741], [5.799, 7.684, 17.419], [4.064, 2.383, 22.352], [4.141, 0.598, 18.97], [2.812, 5.88, 20.761], [1.615, 2.244, 17.052], [1.4, 4.132, 21.245], [2.818, 9.395, 20.762], [6.958, 7.659, 19.099], [5.544, 9.387, 20.971], [8.366, 2.269, 18.742], [10.279, 5.77, 17.583], [2.769, 4.135, 22.718], [9.321, 2.38, 22.362], [0.284, 5.881, 20.962], [8.908, 4.437, 15.852], [8.024, 7.635, 22.736], [6.654, 4.135, 21.261], [10.466, 4.131, 22.78], [7.374, 6.028, 17.065], [2.816, 2.382, 20.761], [1.674, 4.172, 18.78], [2.77, 7.636, 22.713], [4.551, 9.382, 17.088], [8.364, 9.378, 18.741], [0.713, 3.785, 14.802], [9.318, 5.88, 22.361], [7.384, 0.627, 15.178], [8.023, 4.133, 22.735], [8.073, 9.392, 20.78], [7.844, 2.629, 15.397], [10.47, 0.631, 22.782], [6.907, 0.622, 19.216], [6.658, 0.635, 21.265], [9.555, 9.503, 16.971], [5.543, 2.384, 20.972], [6.654, 7.635, 21.262], [4.162, 4.156, 18.825], [9.39, 5.572, 13.509], [8.719, 9.198, 13.554], [7.032, 9.582, 17.274], [6.998, 2.236, 17.309], [0.494, 7.561, 17.268], [9.49, 3.899, 18.739], [1.664, 7.626, 19.106], [8.774, 2.802, 13.585], [6.271, 3.727, 15.455], [4.49, 2.333, 17.148], [8.329, 6.177, 15.178], [10.19, 3.905, 13.285], [7.293, 7.977, 15.53], [8.352, 9.552, 15.385]]}, "structure_after_r2SCAN": {"cell_angstrom": [10.5, 10.5, 28.0], "elements": "O O O Si O Si O Si O O O Si Si O Si O Si O O Si O O O Si Si O O O Si Si O Si O Si O Si O Si O Si O O Si O Si O O O O Si O O O O O O O O O O Si O Si O Si O O O O O Si O Hf Hf O Hf O O O O O O Hf O Hf Hf O Hf O Hf O O O O O Hf Hf Hf O O Hf O Hf O O O O Hf Hf O O O Hf O O O Hf O O Hf O O O Hf O O O O O O Hf O Hf O O O Hf O O Hf O O Hf O O O O O Nb O O O O O Nb Nb O Nb", "tags": "11101001101000111110100100000011100101010110010010110101001111001000111022211212212212111122111211121212112121212212112221222121211121221212122111111111111111", "positions_angstrom": [[2.798, 5.814, 9.961], [3.938, 1.816, 11.812], [4.402, 0.286, 9.748], [3.048, 6.274, 8.448], [5.805, 5.932, 9.734], [3.704, 4.766, 5.982], [3.866, 1.414, 7.493], [4.275, 0.28, 11.377], [0.761, 9.162, 12.7], [5.513, 8.206, 5.368], [6.4, 5.879, 14.077], [8.765, 9.824, 6.3], [5.03, 0.634, 8.31], [2.208, 0.648, 5.544], [1.942, 8.839, 11.67], [5.638, 10.115, 11.932], [5.642, 7.317, 8.956], [7.984, 9.796, 11.195], [8.522, 1.535, 9.838], [8.962, 6.721, 6.492], [4.576, 6.641, 12.099], [8.94, 5.704, 7.771], [10.147, 10.12, 5.456], [3.181, 6.042, 11.523], [7.987, 1.631, 8.287], [7.657, 6.452, 5.521], [0.04, 3.918, 8.928], [5.44, 9.821, 7.418], [5.764, 9.775, 5.811], [8.961, 4.293, 8.568], [3.187, 9.794, 12.031], [6.64, 9.006, 11.311], [0.868, 1.344, 9.441], [3.611, 1.467, 5.892], [2.461, 5.691, 5.379], [6.094, 6.303, 12.55], [8.666, 0.412, 7.49], [9.108, 0.266, 10.676], [1.766, 6.825, 7.626], [0.849, 10.214, 9.129], [6.324, 6.992, 7.565], [7.865, 4.294, 9.767], [3.716, 3.237, 11.031], [6.371, 1.542, 8.36], [6.106, 6.777, 5.96], [9.967, 0.722, 11.987], [8.414, 3.063, 7.638], [5.112, 5.533, 5.556], [1.751, 9.251, 10.09], [1.471, 6.856, 6.017], [6.204, 8.536, 9.821], [9.874, 9.809, 9.621], [4.819, 0.511, 5.216], [3.273, 4.475, 12.031], [8.879, 8.308, 6.896], [5.161, 3.505, 10.282], [3.632, 4.993, 7.603], [3.628, 3.132, 5.57], [2.153, 7.237, 11.922], [0.313, 3.353, 11.456], [10.274, 10.293, 13.323], [6.882, 7.684, 12.21], [1.202, 9.896, 5.962], [1.726, 8.403, 5.483], [6.384, 4.578, 10.349], [1.096, 9.805, 7.567], [4.09, 7.516, 8.646], [7.354, 10.024, 5.484], [6.645, 4.935, 11.885], [2.501, 3.134, 9.964], [0.889, 2.921, 9.964], [10.402, 6.494, 5.75], [3.716, 9.309, 22.031], [8.973, 9.304, 22.043], [4.863, 0.556, 22.465], [2.679, 9.277, 18.304], [9.338, 7.423, 15.432], [-0.063, 2.304, 20.646], [10.782, 0.492, 14.68], [5.189, 5.808, 20.646], [4.859, 4.058, 22.46], [3.872, 7.566, 18.567], [3.712, 5.805, 22.03], [7.719, 2.304, 20.46], [5.234, 0.536, 17.284], [1.054, 0.556, 20.928], [9.243, 0.53, 18.581], [-0.092, 3.792, 16.752], [1.354, 0.501, 18.66], [8.137, 5.716, 18.423], [-0.06, 9.305, 20.648], [7.714, 5.807, 20.459], [1.168, 9.179, 16.795], [1.64, 6.302, 16.592], [6.59, 4.185, 18.734], [1.049, 7.554, 20.924], [5.295, 3.97, 17.065], [2.654, 2.318, 18.301], [9.193, 7.694, 18.341], [2.423, 0.56, 22.404], [0.147, 0.534, 16.784], [10.116, 7.55, 22.458], [2.78, 5.801, 18.273], [4.859, 7.556, 22.462], [4.393, 5.817, 16.831], [9.183, 2.091, 16.506], [7.677, 0.556, 22.422], [5.398, 7.591, 17.159], [3.714, 2.305, 22.033], [3.848, 0.51, 18.685], [2.462, 5.802, 20.442], [1.28, 2.248, 16.796], [1.05, 4.054, 20.926], [2.468, 9.316, 20.443], [6.617, 7.545, 18.812], [5.194, 9.309, 20.651], [8.076, 2.163, 18.433], [9.831, 5.696, 17.223], [2.42, 4.057, 22.399], [8.971, 2.301, 22.043], [-0.066, 5.803, 20.643], [8.474, 4.322, 15.613], [7.674, 7.556, 22.416], [6.304, 4.056, 20.942], [10.116, 4.053, 22.461], [7.01, 6.028, 16.77], [2.467, 2.303, 20.442], [1.315, 4.121, 18.562], [2.42, 7.558, 22.394], [4.147, 9.314, 16.786], [8.063, 9.365, 18.427], [0.417, 3.824, 14.666], [8.968, 5.802, 22.042], [6.779, 0.576, 14.944], [7.673, 4.055, 22.416], [7.723, 9.313, 20.46], [7.411, 2.548, 15.092], [10.12, 0.553, 22.463], [6.592, 0.547, 18.883], [6.309, 0.557, 20.946], [9.024, 9.734, 16.506], [5.193, 2.306, 20.652], [6.304, 7.557, 20.943], [3.816, 4.032, 18.54], [9.093, 5.529, 13.34], [8.842, 9.547, 13.671], [6.629, 9.42, 17.021], [6.645, 2.208, 17.041], [0.21, 7.424, 16.984], [9.122, 3.846, 18.482], [1.309, 7.527, 18.777], [8.521, 2.702, 13.37], [5.823, 3.589, 15.13], [4.12, 2.22, 16.839], [8.03, 6.084, 14.998], [9.917, 3.861, 13.139], [6.695, 7.937, 15.127], [7.708, 9.46, 15.156]]}, "run_times": ["melt and quench of 2 cells with the learned potential PET-MAD, 64 runs (158 atoms): 1,985 to 5,702 s each on 4 vCPUs (AMD EPYC, Intel Xeon).", "r²SCAN relaxation, 128 runs (158 atoms): 85 to 743 s each on 16 vCPUs (AMD EPYC, Intel Xeon).", "HSE06 single point, 4 runs (158 atoms): 402 to 542 s each on 16 vCPUs (AMD EPYC)."]}